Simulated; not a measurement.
{"formula": "InSbS3", "space_group": "Pnma", "property": "lattice thermal conductivity", "of": {"temperature_K": 300}, "method": {"name": "the phonons' Boltzmann equation with three-phonon, four-phonon and isotope scattering, and wave-like tunnelling between branches, on forces from r²SCAN+rVV10", "program": "The DFT code, phono3py 4.13 and FourPhonon 1.3, with our own scripts for the force constants", "known_error": "In our test of r²SCAN+rVV10 near 300 K on 14 crystals of layers or chains, and none of molecules, it was typically a factor of 1.4 from the measured value, and mostly too high."}, "notes": ["The crystal is taken as perfectly ordered, and any mixing of its elements on one kind of site, as in a solid solution, would usually lower the conductivity, and greatly if their masses differ widely.", "The conductivity is a mean over directions, for the perfect lattice as it is at 0 K, whether or not that survives to this temperature.", "The force constants were fitted to the forces in 70 randomly displaced supercells, with Born charges found by perturbation theory with r²SCAN.", "The strongest bonds set the cubic forces' share, which says little of a loosely held atom.", "The carriers' medians are weighted by the heat that each mode carries, and that of the free path needn't be the product of the other two. These medians follow whichever modes still carry the heat, so more scattering can raise them.", "Branches are counted from the lowest at each wavevector.", "The phonons' mesh has 375 wavevectors, and a listed mode's share of the heat is that of all its equivalent wavevectors together. The modes nearest Γ also stand for the longer waves that the mesh misses, so their shares, and those of the lowest frequencies, depend on the mesh.", "Tunnelling between branches is in the conductivity, and is left out of the shares of the heat and of the medians. Tunnelling isn't calculated again for any figure in grains, with one isotope or without four-phonon scattering.", "The grains' walls are taken to scatter every phonon.", "Wavevectors q are in the reciprocal axes of the conventional cell.", "The values leave out spin–orbit coupling.", "The remaining notes are on the crystal's structure and ground state.", "The gap in r²SCAN+rVV10 is typically 20 to 30% too narrow, by our tests."], "caution": "Some of these results are doubtful; see the notes after them.", "structure": {"cell": {"a": 9.325, "b": 3.824, "c": 13.277}, "sites": [["In", "4c", 0.1526, 0.25, 0.0438], ["Sb", "4c", 0.0268, 0.25, 0.6505], ["S", "4c", 0.001, 0.25, 0.8833], ["S", "4c", 0.1587, 0.25, 0.484], ["S", "4c", 0.3094, 0.25, 0.2082]], "relaxed_in": "r²SCAN+rVV10", "starting_structure": "a calculated one from the Materials Project"}, "values": {"conductivity_W_per_m_K": 1.4, "conductivity_by_axis_W_per_m_K": {"a": null, "b": 2.5, "c": null}, "isotopically_pure_conductivity_W_per_m_K": 1.4, "conductivity_in_100_nm_grains_W_per_m_K": 1.2, "lattice_thermal_diffusivity_mm2_per_s": 0.87, "isochoric_heat_capacity_MJ_per_m3_K": 1.62, "heat_carriers": {"median_free_path_nm": 9.0, "median_speed_km_per_s": 1.7, "median_lifetime_ps": 5.9, "percent_of_heat_capacity_that_carries_half_the_heat": 1.8}, "frequency_below_which_heat_is_carried_cm-1": {"50%": 40, "90%": 117}, "percent_of_heat_by_frequency_cm-1": {"0 to 20": 21, "20 to 40": 29, "40 to 60": 8, "60 to 80": 12, "80 to 100": 15, "100 to 120": 6, "120 to 140": 1, "140 to 160": 1, "160 to 180": 1, "180 to 200": 1, "over 200": 5}, "percent_of_heat_by_branch": {"1": 17, "2": 18, "3": 9, "4": 4, "5": 5, "6": 3, "7 to 60": 43}, "modes_that_carry_the_most_heat": [{"branch": 2, "at": "q = (0, 0, 1/5)", "equivalent_wavevectors": 2, "frequency_cm-1": 11, "speed_km_per_s": 2.0, "lifetime_ps": 180, "percent_of_heat": 4.2}, {"branch": 1, "at": "q = (0, 1/15, 0)", "equivalent_wavevectors": 2, "frequency_cm-1": 13, "speed_km_per_s": 2.2, "lifetime_ps": 90, "percent_of_heat": 3.1}, {"branch": 3, "at": "q = (1/5, 0, 0)", "equivalent_wavevectors": 2, "frequency_cm-1": 23, "speed_km_per_s": 2.9, "lifetime_ps": 28, "percent_of_heat": 2.2}, {"branch": 5, "at": "q = (1/5, 1/15, 1/5)", "equivalent_wavevectors": 8, "frequency_cm-1": 39, "speed_km_per_s": 3.1, "lifetime_ps": 7.1, "percent_of_heat": 1.6}, {"branch": 3, "at": "q = (1/5, 0, 1/5)", "equivalent_wavevectors": 4, "frequency_cm-1": 28, "speed_km_per_s": 2.6, "lifetime_ps": 17, "percent_of_heat": 1.6}, {"branch": 2, "at": "q = (0, 1/15, 1/5)", "equivalent_wavevectors": 4, "frequency_cm-1": 16, "speed_km_per_s": 2.3, "lifetime_ps": 26, "percent_of_heat": 1.6}, {"branch": 1, "at": "q = (0, 0, 1/5)", "equivalent_wavevectors": 2, "frequency_cm-1": 8, "speed_km_per_s": 1.6, "lifetime_ps": 100, "percent_of_heat": 1.5}, {"branch": 2, "at": "q = (1/5, 0, 1/5)", "equivalent_wavevectors": 4, "frequency_cm-1": 20, "speed_km_per_s": 2.3, "lifetime_ps": 20, "percent_of_heat": 1.5}], "heat_capacity_weighted_anharmonic_linewidth_percent_of_frequency": 4.3, "cubic_forces_at_classical_thermal_displacements_percent_of_harmonic": 17, "four_phonon_percent_of_heat_carrying_phonons_scattering": 10, "tunnelling_percent_of_conductivity": 17}, "ground_state": {"method": "r²SCAN+rVV10", "program": "dft", "energy_above_hull_meV_per_atom": 0, "magnetic_order": "none"}, "notes_on_the_results": {"notes": ["The lowest value by direction isn't settled, since much of it is tunnelling between modes, which this method overestimates across weakly bound layers or chains. So only the highest counts as a value. The middle principal value, 0.97, may be too high, since 23% of it is tunnelling between modes, which this method overestimates across weakly bound chains or molecules.", "The conductivity would be 12% higher without four-phonon scattering, and 2% lower in the relaxation-time approximation.", "Our own correction for the longest sound waves, which phono3py's mesh samples poorly, gives 10% of the conductivity.", "At 300 K its phonons are strongly damped. Heat then also shifts their frequencies, which is left out, and can change the value by a third or more.", "A separate calculation of its harmonic spectrum, by frozen waves, found no imaginary mode at its own wavevectors.", "The remaining notes are on the crystal's structure and ground state.", "Learned potentials relaxed some other structures of this formula and put them higher, and DFT didn't calculate them, so one may still be lower."]}, "run_times": {"this_property": ["Drawing of randomly displaced supercells: 1 s on 4 vCPUs (AMD EPYC).", "r²SCAN+rVV10 single point, 74 runs: from 12 s (80 atoms, 5 k-points) to 64 s (100 atoms, 12 k-points) on 16 vCPUs, summing to 30 min.", "r²SCAN DFPT permittivity and Born charges with their ground state (20 atoms, 36 k-points, further k-points of its own for the field's response): 55 s on 16 vCPUs (AMD EPYC).", "phono3py and FourPhonon, phonon Boltzmann transport with three-phonon scattering and randomly sampled four-phonon processes, after a fit of force constants to given forces (20 atoms, 375 three-phonon q-points): 3.4 min on 16 vCPUs (AMD EPYC).", "Together these used 9.2 vCPU-hours."]}}